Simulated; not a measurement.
{"formula": "KZnSb", "space_group": "P6_3/mmc", "property": "band gap under pressure", "method": {"name": "r²SCAN+rVV10, from cells of slightly less and more volume with the shape and atoms relaxed, at 0 K", "program": "dft", "known_error": "In our tests of r²SCAN on nine mostly stiff crystals without moments, the gap's dE/d ln V was on average 1.0 eV from the measured one and its dE/dP 7 meV per GPa, though a soft crystal's error per GPa can be many times that."}, "notes": ["The slopes leave out spin–orbit coupling, which can change them.", "The remaining notes are on the crystal's structure and ground state.", "Without spin–orbit coupling, a narrow gap in r²SCAN+rVV10 of a compound of Sb, Te, Hg or Tl can be too wide as well as too narrow.", "With spin–orbit coupling a gap in r²SCAN+rVV10 is usually too narrow, so it needn't be nearer the real one than the gap without."], "values": {"gap_slope_with_pressure_meV_per_GPa": 131, "gap_slope_with_log_volume_eV": -3.36, "least_direct_gap_slope_with_log_volume_eV": -3.36, "hydrostatic_bulk_modulus_GPa": 25.6}, "structure": {"cell": {"a": 4.507, "c": 10.37}, "sites": [["K", "2a", 0, 0, 0], ["Zn", "2c", "1/3", "2/3", 0.25], ["Sb", "2d", "1/3", "2/3", 0.75]], "relaxed_in": "r²SCAN+rVV10", "starting_structure": "a measured one from the Crystallography Open Database"}, "ground_state": {"method": "r²SCAN+rVV10", "program": "dft", "energy_above_hull_meV_per_atom": 0, "band_gap_eV": 1.08, "band_gap_with_spin_orbit_eV": 0.89, "magnetic_order": "none"}, "notes_on_the_results": {"notes": ["With 2% less and more volume (steps of 0.02 in ln V), and the shape and atoms relaxed, the pressure changes by +0.53 and −0.49 GPa, which is a bulk modulus of 25.6 GPa. Each 1% of volume changes a by 0.16% and c by 0.68%.", "The r²SCAN+rVV10 gap changes by +68 meV when squeezed and by −67 meV when stretched, so dE/d ln V is −3.36 eV and dE/dP is 130.9 meV per GPa.", "The gap stays direct, so the least direct gap has nearly the same slope."]}, "run_times": {"this_property": ["r²SCAN+rVV10 relaxation in a fixed cell, 5 runs (6 atoms, 256 k-points, 1 step): 10 to 17 s each on 4 vCPUs (AMD EPYC), summing to 70 s.", "r²SCAN+rVV10 single point with band energies, 3 runs (6 atoms, 75 k-points, bands at 40 k-points): 8 s each on 4 vCPUs (AMD EPYC), summing to 24 s.", "Together these used 6.3 vCPU-minutes."]}}